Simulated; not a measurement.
{"formula": "C3H4BN2Cl3", "space_group": "P-1", "property": "electric field gradients and quadrupole couplings", "method": {"name": "r²SCAN+rVV10", "program": "dft", "known_error": "In our tests on 74 crystals, 83 quadrupole couplings of various elements lay typically 10% from the measured ones, and within 25% four times in five, though small ones can be far off."}, "notes": ["The gradients are for atoms at rest. Vzz is the tensor's principal value of largest size. A coupling is the size of eQVzz/h, for the isotope's tabulated quadrupole moment Q (Stone, IAEA, INDC(NDS)-0833, 2021). A site's number counts its element's sites in the structure's order.", "Our tests had no ²H, and no ¹⁴N in a molecule. Where water or a CH₃, NH₃ or NH₄ group turns, a measured coupling is an average, and can be far smaller.", "The remaining notes are on the crystal's structure and ground state.", "In a crystal of molecules, the gap in r²SCAN+rVV10 was typically 35 to 45% narrower than by G₀W₀ in our tests."], "structure": {"cell": {"a": 5.986, "b": 7.166, "c": 8.467, "alpha": 84.48, "beta": 80.77, "gamma": 71.25}, "sites": [["C", "2i", 0.0252, 0.1388, 0.3188], ["C", "2i", 0.0538, 0.6624, 0.6693], ["C", "2i", 0.3006, 0.74, 0.7969], ["H", "2i", 0.0198, 0.4324, 0.382], ["H", "2i", 0.1263, 0.0414, 0.7898], ["H", "2i", 0.1768, 0.0269, 0.3588], ["H", "2i", 0.4476, 0.7313, 0.8589], ["B", "2i", 0.402, 0.3688, 0.7608], ["N", "2i", 0.1318, 0.9051, 0.7619], ["N", "2i", 0.2573, 0.5884, 0.7419], ["Cl", "2i", 0.2551, 0.251, 0.9363], ["Cl", "2i", 0.2942, 0.6513, 0.2042], ["Cl", "2i", 0.4097, 0.2437, 0.5769]], "relaxed_in": "r²SCAN+rVV10", "starting_structure": "a measured one from the Crystallography Open Database"}, "values": {"sites": {"C1": {"Vzz_1e21_V_per_m2": -2.7, "asymmetry": 0.4}, "C2": {"Vzz_1e21_V_per_m2": -2.62, "asymmetry": 0.31}, "C3": {"Vzz_1e21_V_per_m2": -2.24, "asymmetry": 0.13}, "H1": {"Vzz_1e21_V_per_m2": 2.98, "asymmetry": 0.09, "isotope": "2H", "quadrupole_coupling_size_MHz": 0.206, "highest_NQR_line_MHz": 0.159}, "H2": {"Vzz_1e21_V_per_m2": 3.31, "asymmetry": 0.13, "isotope": "2H", "quadrupole_coupling_size_MHz": 0.229, "highest_NQR_line_MHz": 0.179}, "H3": {"Vzz_1e21_V_per_m2": 2.89, "asymmetry": 0.09, "isotope": "2H", "quadrupole_coupling_size_MHz": 0.199, "highest_NQR_line_MHz": 0.154}, "H4": {"Vzz_1e21_V_per_m2": 2.8, "asymmetry": 0.1, "isotope": "2H", "quadrupole_coupling_size_MHz": 0.194, "highest_NQR_line_MHz": 0.15}, "B": {"Vzz_1e21_V_per_m2": -0.51, "asymmetry": 0.22, "isotope": "11B", "quadrupole_coupling_size_MHz": 0.5, "highest_NQR_line_MHz": 0.252}, "N1": {"Vzz_1e21_V_per_m2": -3.71, "asymmetry": 0.44, "isotope": "14N", "quadrupole_coupling_size_MHz": 1.83, "highest_NQR_line_MHz": 1.58}, "N2": {"Vzz_1e21_V_per_m2": 3.26, "asymmetry": 0.51, "isotope": "14N", "quadrupole_coupling_size_MHz": 1.61, "highest_NQR_line_MHz": 1.41}, "Cl1": {"Vzz_1e21_V_per_m2": 21.1, "asymmetry": 0.13, "Vzz_axis": "towards a neighbouring B", "isotope": "35Cl", "quadrupole_coupling_size_MHz": 41.6, "highest_NQR_line_MHz": 20.9}, "Cl2": {"Vzz_1e21_V_per_m2": 21.7, "asymmetry": 0.04, "Vzz_axis": "towards a neighbouring B", "isotope": "35Cl", "quadrupole_coupling_size_MHz": 42.9, "highest_NQR_line_MHz": 21.5}, "Cl3": {"Vzz_1e21_V_per_m2": 21.6, "asymmetry": 0.06, "Vzz_axis": "towards a neighbouring B", "isotope": "35Cl", "quadrupole_coupling_size_MHz": 42.6, "highest_NQR_line_MHz": 21.3}}}, "ground_state": {"method": "r²SCAN+rVV10", "program": "dft", "energy_above_hull_meV_per_atom": 143, "magnetic_order": "none"}, "notes_on_the_results": {"notes": ["By Löwdin's projections, Cl1's p orbital along the axis of Vzz holds 1.51 electrons, and the two across it 1.92 each on average; Cl2's p orbital along the axis of Vzz holds 1.49 electrons, and the two across it 1.92 each on average; Cl3's p orbital along the axis of Vzz holds 1.50 electrons, and the two across it 1.92 each on average. These counts move charge from anions to cations, so they compare only between sites with like neighbours, and to about 0.03 electron. In our tests such counts followed large changes of a gradient, but not always those of about 10%."]}, "run_times": {"this_property": ["r²SCAN+rVV10 single point with electric field gradients (26 atoms, 140 k-points): 15 s on 16 vCPUs (Intel Xeon).", "r²SCAN+rVV10 single point (26 atoms, 140 k-points): 12 s on 16 vCPUs (AMD EPYC).", "Together these used 7.2 vCPU-minutes."]}}